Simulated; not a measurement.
{"formula": "CaAu4Ga2Sn", "space_group": "R-3m", "property": "band gap", "method": {"name": "HSE06, without phonons or spin–orbit coupling", "program": "dft", "known_error": "In our tests HSE06 closed several narrow gaps, of up to 0.3 eV, and an optical one of 0.75 eV. A zero can also be false where the real crystal has a lower symmetry."}, "values": {"band_gap_eV": 0.0, "band_gap_with_spin_orbit_eV": null}, "structure": {"cell": {"a": 4.337, "c": 30.563}, "sites": [["Ca", "3a", 0, 0, 0], ["Au", "6c", 0, 0, 0.1187], ["Au", "6c", 0, 0, 0.3958], ["Ga", "6c", 0, 0, 0.2574], ["Sn", "3b", 0, 0, 0.5]], "relaxed_in": "r²SCAN", "starting_structure": "a calculated one from the Alexandria database"}, "ground_state": {"method": "r²SCAN", "program": "dft", "energy_above_hull_meV_per_atom": 84, "band_gap_eV": 0.0, "band_gap_with_spin_orbit_eV": 0.0, "magnetic_order": "none"}, "notes_on_the_results": {"notes": ["HSE06 with spin–orbit coupling wasn't run, since so plain a metal would have no gap with it either."]}, "run_times": {"this_property": ["HSE06 single point with band energies (8 atoms, 100 k-points, bands at 7 k-points): 36 s on 16 vCPUs (AMD EPYC)."]}}